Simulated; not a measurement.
{"formula": "CsCuBr3", "space_group": "C222_1", "property": "band gap and magnetic moments under pressure", "method": {"name": "r²SCAN+rVV10, from cells of slightly less and more volume with the shape and atoms relaxed, at 0 K", "program": "dft", "known_error": "In our tests of r²SCAN on nine mostly stiff crystals without moments, the gap's dE/d ln V was on average 1.0 eV from the measured one and its dE/dP 7 meV per GPa, though a soft crystal's error per GPa can be many times that, and those tests say nothing of a magnet's slopes."}, "notes": ["The remaining notes are on the crystal's structure and ground state.", "Without a U, the gap in r²SCAN+rVV10 of a compound with moments on an open d shell can be several times too narrow.", "r²SCAN+rVV10 can choose the wrong magnetic order, or give one to a crystal that really has none."], "values": {"gap_slope_with_pressure_meV_per_GPa": -143, "gap_slope_with_log_volume_eV": 2.55, "least_direct_gap_slope_with_log_volume_eV": 2.19, "log_moment_slope_with_log_volume": 0.34, "hydrostatic_bulk_modulus_GPa": 17.9}, "structure": {"cell": {"a": 7.548, "b": 12.675, "c": 12.459}, "sites": [["Cs", "4a", 0.0191, 0, 0], ["Cs", "4b", 0, 0.6756, 0.25], ["Cu", "8c", 0.0107, 0.3431, 0.1227], ["Br", "4a", 0.5114, 0, 0], ["Br", "4b", 0, 0.1902, 0.25], ["Br", "8c", 0.2079, 0.2613, 0.4884], ["Br", "8c", 0.2445, 0.4245, 0.2265]], "relaxed_in": "r²SCAN+rVV10", "starting_structure": "a calculated one from the Materials Project"}, "ground_state": {"method": "r²SCAN+rVV10", "program": "dft", "energy_above_hull_meV_per_atom": 0, "band_gap_eV": 0.58, "magnetic_order": "antiferromagnetic"}, "notes_on_the_results": {"notes": ["With 2% less and more volume (steps of 0.02 in ln V), and the shape and atoms relaxed, in the same magnetic order, the pressure changes by +0.38 and −0.33 GPa, which is a bulk modulus of 17.9 GPa. Each 1% of volume changes a by 0.37%, b by 0.28% and c by 0.35%.", "The r²SCAN+rVV10 gap changes by −53 meV when squeezed and by +49 meV when stretched, so dE/d ln V is 2.55 eV and dE/dP is −142.7 meV per GPa.", "The least direct gap changes by −46 meV when squeezed and by +42 meV when stretched, so its dE/d ln V is 2.19 eV and its dE/dP is −122.3 meV per GPa.", "The integral of the spin density's size, which is 0.15 μB per atom, changes by −0.68% when squeezed and by +0.67% when stretched, so d ln m/d ln V is 0.34."]}, "run_times": {"this_property": ["r²SCAN+rVV10 relaxation in a fixed cell, 6 runs (40 atoms, 45 k-points, spin-polarised): from 56 s (1 step) to 2.4 min (4 steps) on 16 vCPUs (AMD EPYC), summing to 10 min.", "r²SCAN+rVV10 single point with band energies, 3 runs (40 atoms, 45 k-points, bands at 10 k-points, spin-polarised): 54 to 55 s each on 16 vCPUs (AMD EPYC), summing to 2.7 min.", "Together these used 3.4 vCPU-hours."]}}